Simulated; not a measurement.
{"formula": "AgCuSnTe3", "space_group": "P2_1/m", "property": "surface energy and work function", "of": {"face": "(1 0 0)", "termination": "Te, with Ag at 1.97 Å beneath it as cut"}, "method": {"name": "r²SCAN+rVV10 on a slab", "program": "dft"}, "notes": ["The cut isn't flat, but goes round some atoms.", "The slab is bare and stoichiometric. A learned potential (PET-OMat) chose its cut and starting positions, from which r²SCAN+rVV10 relaxed it, with its middle held.", "The values leave out spin–orbit coupling."], "caution": "Some of these results are doubtful; see the notes after them.", "structure": {"cell": {"a": 8.3, "b": 4.295, "c": 8.791, "beta": 85.86}, "sites": [["Ag", "2e", 0.1413, 0.25, 0.3345], ["Cu", "2e", 0.5786, 0.25, 0.9912], ["Sn", "2e", 0.6427, 0.25, 0.3208], ["Te", "2e", 0.0969, 0.25, 0.6611], ["Te", "2e", 0.2484, 0.25, 1.0138], ["Te", "2e", 0.6167, 0.25, 0.6632]], "relaxed_in": "r²SCAN+rVV10", "starting_structure": "a calculated one from the Alexandria database", "slab": {"atoms": 24, "thickness_A": 16.6, "surface_cell": {"a": 4.29, "b": 8.79, "gamma": 90.0}}}, "values": {"surface_energy_J_per_m2": null, "work_function_eV": null}, "ground_state": {"method": "r²SCAN+rVV10", "program": "dft", "energy_above_hull_meV_per_atom": 84, "magnetic_order": "none"}, "notes_on_the_results": {"notes": ["More than 3.5 Å below the face, neighbouring atoms move 0.6 Å against each other as the slab relaxes, so it may no longer be a piece of this crystal. So its figures are unreliable, and none is given as a value.", "The cut breaks 10.6 Sn–Te (3.06 Å) and 5.3 Ag–Te (2.87 Å) bonds per nm², besides 5.3 Te–Te (3.43 Å) contacts, for the two new faces together."], "on_the_method": {"known_error": "None applies, since it gives no value."}}, "run_times": {"this_property": ["The learned potential PET-OMat, first guess at the structure, which DFT may not use (12 atoms): 10 s on 4 vCPUs (Intel Xeon).", "The learned potential PET-OMat, screening and relaxations of candidate slabs, 3 runs (at most 112 atoms): from 54 s (1 face) to 6.9 min (14 faces) on 16 vCPUs, summing to 9.2 min.", "r²SCAN+rVV10 relaxation in a fixed cell, 2 runs (24 atoms, 45 k-points, cell with vacuum): 6 s (11 steps) and 8 s (10 steps) on one H100 GPU.", "r²SCAN+rVV10 relaxation in a fixed cell (48 atoms, 25 k-points, cell with vacuum, 12 steps): 5.7 min on 16 vCPUs (AMD EPYC).", "r²SCAN+rVV10 single point, 2 runs (cell with vacuum): 5 s (24 atoms, 91 k-points) and 7 s (48 atoms, 49 k-points) on one H100 GPU.", "r²SCAN+rVV10 single point, 4 runs: from 30 s (12 atoms, 715 k-points) to 80 s (24 atoms, 392 k-points) on 16 vCPUs (AMD EPYC), summing to 3.3 min.", "r²SCAN+rVV10 relaxation in a fixed cell, 4 runs (24 atoms, cell with vacuum): from 61 s (45 k-points, 6 steps) to 2.6 min (36 k-points, 15 steps) on 16 vCPUs (AMD EPYC), summing to 6.8 min.", "r²SCAN+rVV10 single point, 5 runs: from 30 s (12 atoms, 728 k-points) to 53 s (24 atoms, 91 k-points, cell with vacuum) on 16 vCPUs (AMD EPYC), summing to 3.5 min.", "Together these used 7.6 vCPU-hours and 27 s of an H100.", "These runs were for 7 cuts of its faces together."]}}